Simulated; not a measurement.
{"series": "Crystals of Co with 2 ligands bound by 1 N and 1 O", "what_changes": "the ligands, or the crystal's form", "about": "These values are gathered from the members' own records, and the series may have further members that aren't given here. A pair of members is compared in the methods that have both. The methods disagree on it if two put it in opposite orders, each by more than any stated margin, and it's otherwise too close to tell if one is within that margin. Signs are counted likewise. A percentage is null where the mean size is within the margin. Agreement between methods doesn't show that they're right.", "quantities": [{"quantity": "the static energy of sublimation, in kJ/mol", "methods_and_checks": ["Plane-wave PAW DFT in VASP 6.6.1, at 520 eV, without spin–orbit coupling. rev-vdW-DF2 relaxed the crystal, with its cell and in its starting symmetry unless a mode at Γ proved clearly unstable, and the free molecule. r²SCAN-D4, r²SCAN+rVV10 and, in all but the dearest crystals, PBE0-D4 are single points on those structures. The compound is taken to stay this crystal and to evaporate whole: melting, other crystal forms, the loss of a ligand and decomposition weren't calculated, so a value doesn't show that it can be sublimed. In a check against measurements, rev-vdW-DF2 met our marks for enthalpies and temperatures, but missed our mark for changes between like compounds. They're mostly halides, carbonyls, cyclopentadienyls and β-diketonates, with no amide or alkoxide. Some vibrations, single points and gases' shapes were redone after its first scores. On 69 measured crystals the enthalpy's mean error was 13% in rev-vdW-DF2, 13% in r²SCAN-D4, 19% in r²SCAN+rVV10 and 11% in PBE0-D4, with biases of +8%, +3%, +17% and +3%. Part of that is the measurements', as two of one compound differ by 13% on average, in the 39 that have several. In rev-vdW-DF2 the change between 92 like pairs was off by 14 kJ/mol (81% of its mean size), with the right sign in 40 of the 53 changes of 10 kJ/mol or more. On 29, the kelvins at which a measured pressure is reached were off by 8%, 12%, 8% and 12%, in that order of methods, and the pressures by a mean 1.0, 1.6, 1.0 and 1.7 powers of ten. For the 16 metal-organics, hypothetical packings included, log10 of the calculated pressure over the measured one averaged +1.2, +1.9, +0.1 and +2.4, and 9 M(acac)3's entropies of sublimation were 12 to 20% too high, which r²SCAN+rVV10's high enthalpies offset. Hypothetical packings were off by 24% in 25 enthalpies and 15% in 6 temperatures, in rev-vdW-DF2. The worst temperature, ZrBr4's, was off by -44%."], "members": [{"member": "Co(C8H15N2O)2 (C8H15N2O is CC([O-])=C(C)N=NC(C)(C)C) in P2_12_12, COD 4334727", "rev-vdW-DF2": 130.5, "r²SCAN-D4": 116.2, "r²SCAN+rVV10": 136.3, "PBE0-D4": 107.5}, {"member": "Co(C8H7F3NO2)2 (C8H7F3NO2 is Cc1nc(C=C([O-])C(F)(F)F)oc1C) in P2_1/c, COD 7044080", "rev-vdW-DF2": 140.8, "r²SCAN-D4": 134.8, "r²SCAN+rVV10": 156.2, "PBE0-D4": 127.3}], "agreement": {"margin": 2.0, "all methods": {"on_each_member's_sign": {"agree": 2, "disagree": 0}, "on_each_pair's_order": {"agree": 1, "disagree": 0}}, "r²SCAN-D4 against rev-vdW-DF2": {"on_each_member's_sign": {"agree": 2, "disagree": 0}, "on_each_pair's_order": {"agree": 1, "disagree": 0}, "mean_difference": -10.1, "mean_absolute_difference_as_percent_of_the_mean_size": 7.5, "mean_absolute_difference_in_changes_between_members_as_percent_of_their_mean_size": 80.6}, "r²SCAN+rVV10 against rev-vdW-DF2": {"on_each_member's_sign": {"agree": 2, "disagree": 0}, "on_each_pair's_order": {"agree": 1, "disagree": 0}, "mean_difference": 10.6, "mean_absolute_difference_as_percent_of_the_mean_size": 7.8, "mean_absolute_difference_in_changes_between_members_as_percent_of_their_mean_size": 93.2}, "PBE0-D4 against rev-vdW-DF2": {"on_each_member's_sign": {"agree": 2, "disagree": 0}, "on_each_pair's_order": {"agree": 1, "disagree": 0}, "mean_difference": -18.3, "mean_absolute_difference_as_percent_of_the_mean_size": 13.5, "mean_absolute_difference_in_changes_between_members_as_percent_of_their_mean_size": 92.2}}}]}